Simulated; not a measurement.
{"formula": "Y3BC3", "space_group": "P4/mmm", "property": "orbital make-up of the electronic states", "method": {"name": "r²SCAN, with Löwdin's projections of the states", "program": "our DFT code", "known_error": "In our tests on 61 crystals, our DFT code and VASP agreed within 0.05 eV on a centre and 1 point on a share nine times in ten, but another choice of orbitals often changes a share by 10 to 60% of itself, and typically moves a centre by 0.1 eV, or by 0.3 for an early metal's d and 0.7 for a metal's p."}, "notes": ["Our DFT code projects the states on free atoms' orbitals, made orthogonal by Löwdin's method, and our own script averages over energy, so counts and shares are approximate.", "A shell's centre is the mean energy of the middle 80% of its filled states, over all its element's atoms, and its marks are the means around their 10% and 90% points. Its count includes its share of the bonds, so a formally empty shell has one too.", "Energies are from the Fermi level, and states are counted down to −17 eV. A shell may have gaps between its marks, so its centre is a mean and needn't be a level. Weight in a distant band can pull a mark far out, and the centre too.", "Densities of states are of both spins, and are converged to about 5%, except beside narrow peaks and in dips. Those at the Fermi level are averaged over about 0.1 eV, so beside a steep edge they take in its tail.", "The rest of the states lies in shells that aren't named, such as most elements' outer s, or in no orbital, as between the atoms. Most metals' empty p shells aren't projected on, so their neighbours' counts and shares take in part of that weight.", "The d shell of Y is wide enough to take in part of the neighbours' states, so its weight in the filled states and at the Fermi level can be too high."], "values": {"filled_shells": {"Y 4d": {"electrons_per_atom": 1.8, "centre_eV": null, "lower_mark_eV": null, "upper_mark_eV": -1.0}, "B 2p": {"electrons_per_atom": 2.3, "centre_eV": null, "lower_mark_eV": null, "upper_mark_eV": -3.0}, "C 2p": {"electrons_per_atom": 3.4, "centre_eV": -2.46, "lower_mark_eV": -4.8, "upper_mark_eV": -1.0}}, "states_at_the_fermi_level_per_eV_per_atom": 0.16, "mean_states_per_eV_per_atom_in_ranges_from_the_fermi_level": {"−1.5 to 0 eV": 0.48, "−0.3 to 0 eV": 0.13, "0 to 0.3 eV": 0.19, "0 to 1.5 eV": 0.27}, "shares_at_the_fermi_level_percent": {"Y 4d": 54, "C 2p": 41, "B 2p": 2, "the rest": 3}, "states_at_the_fermi_level_per_eV_per_atom_of_its_element": {"Y 4d": 0.2, "B 2p": 0.027, "C 2p": 0.15}}, "structure": {"cell": {"a": 3.629, "c": 8.112}, "sites": [["Y", "1a", 0, 0, 0], ["Y", "2h", 0.5, 0.5, 0.2892], ["B", "1b", 0, 0, 0.5], ["C", "1c", 0.5, 0.5, 0], ["C", "2g", 0, 0, 0.3197]], "relaxed_in": "r²SCAN", "starting_structure": "a calculated one, made by putting other elements into a structure from the Materials Project or the Crystallography Open Database and relaxing it with the learned potential PET-OMat"}, "ground_state": {"method": "r²SCAN", "program": "our DFT code", "energy_above_hull_meV_per_atom": 10, "magnetic_order": "none"}, "notes_on_the_results": {"notes": ["Part of Y 4d lies far down, among the s bands, which pull its lower mark down to −9.1 eV, and can pull its centre too, which comes out at −2.91 eV, so neither is given as a value.", "Part of B 2p lies far down, among the s bands, which pull its lower mark down to −11.3 eV, and can pull its centre too, which comes out at −5.83 eV, so neither is given as a value.", "Within 1.5 eV of the Fermi level the density of states, per eV and atom and averaged over about 0.1 eV, is highest (1.40) at −1.45 eV. It stays above half of that from −1.78 to −1.12 eV, which reaches beyond those 1.5 eV. Within 1.5 eV of the Fermi level it is lowest (0.12) at −0.20 eV.", "The remaining notes are on the crystal's structure and ground state.", "The crystal lies 10 meV per atom above another structure of this formula, one built by analogy with a form of Lu₃BC₃, in space group Cmcm."]}, "run_times": {"this_property": ["Our DFT code, r²SCAN single point with density of states (7 atoms, 500 k-points, 2,592-point k-mesh for the density of states): 22 s on 4 vCPUs (AMD EPYC)."]}}